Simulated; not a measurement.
{"formula": "InAl(BO3)2", "space_group": "R-3", "property": "infrared spectrum", "method": {"name": "r²SCAN, from the harmonic vibrations at Γ and the Born charges", "program": "dft", "known_error": "In our tests of r²SCAN on 200 measured infrared and Raman lines of 41 crystals, half of the frequencies were within 1.6% and nine in ten within 7%, soft ones worst, but no intensity was compared with a measurement."}, "notes": ["By symmetry, the optical modes are 4Ag + 4Eg, seen in Raman spectra alone; and 5Au + 5Eu, seen in infrared spectra alone.", "Only a few kinds of bond are examined in naming a mode's motion, so it may also stretch others.", "The lines are at their harmonic, transverse frequencies. Stability away from Γ wasn't calculated. Intensities are areas, averaged over directions and for a mole of the formula as it's written. A relative one has the largest as 100, and is null where symmetry forbids the line. Brackets give the direction of the field that is absorbed. Only the main shares of the kinetic energy are given.", "The remaining notes are on the crystal's structure and ground state.", "The gap in r²SCAN is typically 20 to 30% too narrow, by our tests."], "structure": {"cell": {"a": 4.647, "c": 14.637}, "sites": [["In", "3a", 0, 0, 0], ["Al", "3b", 0, 0, 0.5], ["B", "6c", 0, 0, 0.2421], ["O", "18f", 0.0233, 0.387, 0.9103]], "relaxed_in": "r²SCAN", "starting_structure": "a calculated one, made by putting other elements into a structure from the Materials Project or the Crystallography Open Database and relaxing it with the learned potential PET-OMat"}, "values": {"infrared_active_lines": 10, "strongest_line_cm-1": 1255, "its_intensity_km_per_mol": 4862, "total_intensity_km_per_mol": 8625, "highest_polar_longitudinal_frequency_cm-1": 1421, "lines": [{"frequency_cm-1": 200, "symmetry": "Eu (⊥ c)", "relative_intensity": 6, "raman_active": false, "kinetic_energy": "In 48%, O 40%"}, {"frequency_cm-1": 217, "symmetry": "Au (∥ c)", "relative_intensity": 6, "raman_active": false, "kinetic_energy": "O 50%, In 45%"}, {"frequency_cm-1": 275, "symmetry": "Eg", "relative_intensity": null, "raman_active": true, "kinetic_energy": "O 87%", "motion": "shifts BO₃ groups"}, {"frequency_cm-1": 324, "symmetry": "Eu (⊥ c)", "relative_intensity": 0, "raman_active": false, "kinetic_energy": "O 78%", "motion": "turns BO₃ groups"}, {"frequency_cm-1": 374, "symmetry": "Ag", "relative_intensity": null, "raman_active": true, "kinetic_energy": "O 84%, B 16%", "motion": "shifts BO₃ groups"}, {"frequency_cm-1": 399, "symmetry": "Eg", "relative_intensity": null, "raman_active": true, "kinetic_energy": "O 96%", "motion": "turns BO₃ groups"}, {"frequency_cm-1": 414, "symmetry": "Au (∥ c)", "relative_intensity": 1, "raman_active": false, "kinetic_energy": "O 46%, Al 43%"}, {"frequency_cm-1": 455, "symmetry": "Eu (⊥ c)", "relative_intensity": 35, "raman_active": false, "kinetic_energy": "Al 67%, O 29%", "motion": "stretches Al–O"}, {"frequency_cm-1": 465, "symmetry": "Au (∥ c)", "relative_intensity": 6, "raman_active": false, "kinetic_energy": "Al 45%, O 42%", "motion": "stretches Al–O"}, {"frequency_cm-1": 502, "symmetry": "Ag", "relative_intensity": null, "raman_active": true, "kinetic_energy": "O 74%, B 26%", "motion": "turns BO₃ groups"}, {"frequency_cm-1": 666, "symmetry": "Eg", "relative_intensity": null, "raman_active": true, "kinetic_energy": "O 93%", "motion": "bends BO₃ groups"}, {"frequency_cm-1": 693, "symmetry": "Eu (⊥ c)", "relative_intensity": 5, "raman_active": false, "kinetic_energy": "O 90%", "motion": "bends BO₃ groups"}, {"frequency_cm-1": 721, "symmetry": "Au (∥ c)", "relative_intensity": 16, "raman_active": false, "kinetic_energy": "B 72%, O 26%", "motion": "bends BO₃ groups"}, {"frequency_cm-1": 756, "symmetry": "Ag", "relative_intensity": null, "raman_active": true, "kinetic_energy": "B 57%, O 43%", "motion": "bends BO₃ groups"}, {"frequency_cm-1": 951, "symmetry": "Ag", "relative_intensity": null, "raman_active": true, "kinetic_energy": "O 100%", "motion": "stretches B–O symmetrically"}, {"frequency_cm-1": 963, "symmetry": "Au (∥ c)", "relative_intensity": 0, "raman_active": false, "kinetic_energy": "O 99%", "motion": "stretches B–O symmetrically"}, {"frequency_cm-1": 1255, "symmetry": "Eu (⊥ c)", "relative_intensity": 100, "raman_active": false, "kinetic_energy": "B 74%, O 26%", "motion": "stretches B–O antisymmetrically"}, {"frequency_cm-1": 1258, "symmetry": "Eg", "relative_intensity": null, "raman_active": true, "kinetic_energy": "B 76%, O 24%", "motion": "stretches B–O antisymmetrically"}]}, "ground_state": {"method": "r²SCAN", "program": "dft", "energy_above_hull_meV_per_atom": 0, "magnetic_order": "none"}, "notes_on_the_results": {"notes": ["The Born charges, as means over directions and each element's atoms, are 3.45 for In, 3.27 for Al, 2.22 for B and −1.86 for O. A line's dipole needn't follow from the mean Born charges, since their principal values run from 1.01 to 2.82 for B and from −2.50 to −1.23 for O."]}, "run_times": {"this_property": ["r²SCAN DFPT Γ-point phonons, permittivity and Born charges with their ground state (10 atoms, 100 k-points, further k-points of its own for the field's response): 6 s on 16 vCPUs (AMD EPYC)."]}}